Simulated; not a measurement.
{"formula": "Hf2Fe3Ru", "space_group": "P6_3/mmc", "property": "orbital make-up of the electronic states", "method": {"name": "r²SCAN, with Löwdin's projections of the states", "program": "our DFT code", "known_error": "In our tests on 61 crystals, our DFT code and VASP agreed within 0.05 eV on a centre and 1 point on a share nine times in ten, but another choice of orbitals often changes a share by 10 to 60% of itself, and typically moves a centre by 0.1 eV, or by 0.3 for an early metal's d and 0.7 for a metal's p."}, "notes": ["Our DFT code projects the states on free atoms' orbitals, made orthogonal by Löwdin's method, and our own script averages over energy, so counts and shares are approximate.", "A shell's centre is the mean energy of the middle 80% of its filled states, over all its element's atoms, and its marks are the means around their 10% and 90% points. Its count includes its share of the bonds, so a formally empty shell has one too.", "Energies are from the Fermi level, and states are counted down to −12 eV, or −17 for Hf 5d. A shell may have gaps between its marks, so its centre is a mean and needn't be a level. Weight in a distant band can pull a mark far out, and the centre too.", "Densities of states are of both spins, and are converged to about 5%, except beside narrow peaks and in dips. Those at the Fermi level are averaged over about 0.1 eV, so beside a steep edge they take in its tail.", "The rest of the states lies in shells that aren't named, such as most elements' outer s, or in no orbital, as between the atoms. Most metals' empty p shells aren't projected on, so their neighbours' counts and shares take in part of that weight.", "These states are calculated without spin–orbit coupling, which would split Hf 5d.", "The remaining notes are on the crystal's structure and ground state.", "r²SCAN puts the magnetic metals Cr, Fe and Co too low in energy beside many of their compounds, so one that has been made can seem unstable, most of all where that element is among its competing phases.", "r²SCAN can give a metal moments that are too large, or that the real one lacks, and can choose the wrong order."], "structure": {"cell": {"a": 4.979, "c": 8.347}, "sites": [["Hf", "4f", "1/3", "2/3", 0.0625], ["Fe", "6h", 0.8296, 0.6592, 0.25], ["Ru", "2a", 0, 0, 0]], "relaxed_in": "r²SCAN", "starting_structure": "a calculated one from the Alexandria database"}, "values": {"filled_shells": {"Hf 5d": {"electrons_per_atom": 3.1, "centre_eV": -2.58, "lower_mark_eV": -4.9, "upper_mark_eV": -0.8}, "Fe 3d": {"electrons_per_atom": 6.7, "centre_eV": -2.75, "lower_mark_eV": -4.5, "upper_mark_eV": -1.0}, "Ru 4d": {"electrons_per_atom": 7.4, "centre_eV": -3.02, "lower_mark_eV": -4.8, "upper_mark_eV": -1.2}}, "states_at_the_fermi_level_per_eV_per_atom": 0.52, "mean_states_per_eV_per_atom_in_ranges_from_the_fermi_level": {"−1.5 to 0 eV": 0.85, "−0.3 to 0 eV": 0.44, "0 to 0.3 eV": 0.86, "0 to 1.5 eV": 1.07}, "shares_at_the_fermi_level_percent": {"Fe 3d": 48, "Hf 5d": 26, "Ru 4d": 15, "the rest": 11}, "states_at_the_fermi_level_per_eV_per_atom_of_its_element": {"Hf 5d": 0.41, "Fe 3d": 0.5, "Ru 4d": 0.48}}, "ground_state": {"method": "r²SCAN", "program": "our DFT code", "energy_above_hull_meV_per_atom": 110, "magnetic_order": "ferromagnetic"}, "notes_on_the_results": {"notes": ["Within 1.5 eV of the Fermi level the density of states, per eV and atom and averaged over about 0.1 eV, is highest (1.78) at the lower end of that range. Within 1.5 eV of the Fermi level it is lowest (0.42) at −0.15 eV."]}, "run_times": {"this_property": ["Our DFT code, r²SCAN single point with density of states (12 atoms, 320 k-points, 1,800-point k-mesh for the density of states, spin-polarised): 95 s on 16 vCPUs (Intel Xeon)."]}}